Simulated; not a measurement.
{"formula": "Ba2MgBi2", "space_group": "Cmc2_1", "property": "point defect", "of": {"defect": "Mg vacancy"}, "method": {"name": "HSE06 supercell at one k-point, with the atoms held where r²SCAN+rVV10 left them after a search in PBEsol, and corrected for its size", "program": "VASP 6.6.1, with our DFT code for the band gap and the permittivities, and pydefect 0.10.1 for the correction"}, "notes": ["Charges from +4 to −2 were calculated, in a supercell of 50 atoms whose images lie 12.9 Å apart. There, at one mean-value k-point, away from Γ, VASP relaxed 30 defect structures with PBEsol, and then, with r²SCAN+rVV10, the best at each charge that the defect held. A relaxation stops, often at its first step in the second functional, once it is predicted to gain under 4 meV more in the first or 8 meV in the second, and that gain is counted. One that runs out of steps may have up to 50 meV left. The size correction (after Kumagai and Oba) uses a static permittivity of 16.1 to 16.4 by axis.", "The remaining notes are on the crystal's structure and ground state.", "The ground state's two gaps alone don't show whether spin–orbit coupling has inverted the bands.", "Without spin–orbit coupling, the gap in r²SCAN+rVV10 of a compound of Pb, Bi or Po can be far wider than the real one, as it is in PbTe and Bi₂Te₃.", "With spin–orbit coupling a gap in r²SCAN+rVV10 is usually too narrow, unless the bands are inverted, so it needn't be nearer the real one than the gap without."], "caution": "Some of these results are doubtful; see the notes after them.", "structure": {"cell": {"a": 4.996, "b": 18.659, "c": 8.538}, "sites": [["Ba", "4a", 0, 0.0325, 0], ["Ba", "4a", 0, 0.205, 0.3254], ["Mg", "4a", 0, 0.4076, 0.148], ["Bi", "4a", 0, 0.1686, 0.7278], ["Bi", "4a", 0, 0.4372, 0.7929]], "relaxed_in": "r²SCAN+rVV10", "starting_structure": "a calculated one from the Open Quantum Materials Database"}, "values": {"host_band_gap_eV": 0.95, "stable_charges": [0, -1, -2], "further_charges_may_be_stable": true, "transition_levels": [{"charges": "0/-1", "above_valence_band_eV": null, "below_conduction_band_eV": null}, {"charges": "-1/-2", "above_valence_band_eV": null, "below_conduction_band_eV": null}]}, "ground_state": {"method": "r²SCAN+rVV10", "program": "our DFT code", "energy_above_hull_meV_per_atom": 0, "magnetic_order": "none"}, "notes_on_the_results": {"notes": ["VASP then ran HSE06 on seven of the defect's structures and on the perfect cell, with the atoms held. Those are the states that were stable in r²SCAN or might become so, and the hybrid hasn't tested any other charge. The valence-band top is the perfect cell's highest level, moved by r²SCAN's step from its k-point to the true top, and the gap of 1.0 eV is HSE06's by our DFT code. These values leave out spin–orbit coupling, which narrows the ground state's gap by 0.42 eV.", "A carrier is widely spread in the hybrid. In so small a cell its exchange with itself and the size correction then make its level too deep, so that isn't settled. In our tests such acceptors came out 0.15 to 0.35 eV deeper than measured.", "A charge of +2 isn't counted, since its last carriers may belong to the host, and stay near the defect only in so small a cell. But it may be a real state of the defect.", "As the Fermi level rises through the gap, the defect's charge seems to go from +2 to 0, then −1, then −2. (+2/0) isn't settled, and came out 0.02 eV above the valence-band top and 0.94 eV below the conduction-band bottom. It takes more than one electron at once (negative U), and there the charge +1 lies 0.29 eV higher. (0/−1) isn't settled, and came out 0.03 eV above the valence-band top and 0.92 eV below the conduction-band bottom. (−1/−2) isn't settled, and came out 0.23 eV above the valence-band top and 0.72 eV below the conduction-band bottom.", "Counting from the valence-band top, the study from r²SCAN+rVV10's energies, in the same gap, has (+2/0) not settled; (0/−1) not settled; (−1/−2) at 0.16 eV. Not all of that study's levels are settled.", "At a charge of −2, its 4 nearest Bi (at first 2.95 to 3.15 Å away) move about 0.15 Å outwards. At a charge of −1, with one unpaired electron and 31% of the atoms' spin on two Bi, its 4 nearest Bi (at first 2.95 to 3.15 Å away) move by up to 0.2 Å outwards. At a charge of 0, its 4 nearest Bi (at first 2.95 to 3.15 Å away) move by up to 0.2 Å outwards. At a charge of +2, one Bi atom nearby moves 3.5 Å, into the empty site, and then has 3 Bi at 3.16 to 3.22 Å and 2 Ba at 3.67 Å.", "At a charge of 0 and −1 a carrier has a wide orbital, which in so small a cell gains up to 0.07 eV too much by exchange with itself, so it may be bound that much less.", "At a charge of 0 or above, the vacancy's holes can bond the anions around it in many ways. So further starting structures brought those anions together, or moved one towards the empty site. The most promising new structures, if any, were also relaxed in r²SCAN+rVV10, and count where it finds them clearly lower. A still lower one isn't ruled out. That near the valence-band top, and at so high a charge, (+2/0) may not lie in the gap at all, given the error of the correction for the cell's size.", "At a charge of +2 it has in effect become Bi on Mg's site beside a vacancy of Bi. No barrier to that change was calculated, so a plain vacancy may persist, with other levels. Only the nearest neighbours are listed, so longer bonds may be left out.", "Another form of this crystal is 3 meV per atom lower, so this one may be unstable to a distortion that this supercell can't hold."], "on_the_method": {"known_error": "This sort of defect wasn't checked systematically, but donors' levels deeper than 0.1 eV were 0.3 eV from measured ones on average, and anion vacancies' 0.5 eV."}}, "run_times": {"this_property": ["Our DFT code, r²SCAN single point, 2 runs (10 atoms): 17 s (24 k-points) and 34 s (144 k-points) on 4 vCPUs (AMD EPYC).", "Our DFT code, r²SCAN single point with band energies (10 atoms, 60 k-points, bands at 102 k-points): 25 s on 16 vCPUs (AMD EPYC).", "Our DFT code, r²SCAN single point with band energies (10 atoms, 60 k-points, bands at 11 k-points): 23 s on 4 vCPUs (AMD EPYC).", "Our DFT code, HSE06 single point with band energies (10 atoms, 48 k-points, bands at 2 k-points): 2.0 min on 32 vCPUs (AMD EPYC).", "Our DFT code, r²SCAN single point with band energies (10 atoms, 48 k-points, bands at 4 k-points): 14 s on 4 vCPUs (Intel Xeon).", "Our DFT code, r²SCAN DFPT Γ-point phonons, permittivity and Born charges with their ground state (10 atoms, 60 k-points, 540-point k-mesh for the density and further k-points of its own for the field's response): 3.2 min on 16 vCPUs (AMD EPYC).", "pydefect, finite-size charge corrections, 36 runs: 2 to 3 s each on 4 vCPUs (AMD EPYC), summing to 88 s.", "Its runs, timed or not, include those on the perfect crystal, and the semilocal search for the defect's structures."]}}